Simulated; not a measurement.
{"material": "amorphous La₀.₉Sr₀.₁O₁.₄₅ on GaN", "family": "amorphous insulators on GaN and silicon carbide", "design": {"channel": "GaN", "host": "La", "guest": "Sr", "share": 0.1, "nitrogen": 0}, "what": "one periodic stack of partly crystallised La₀.₉Sr₀.₁O₁.₄₅ and GaN(0001), with two interfaces", "formula": "Ga120La36Sr4H18N120O67", "method": "Quenched from the melt with the learned potential PET-MAD, and partly relaxed in r²SCAN with the channel's inner planes held. The barriers use this stack's line-up, HSE06 edges for the channel, and dielectric-dependent PBE0 edges for the vibrating glass. The channel is two mirrored halves, whose backs are capped with hydrogen and face each other across a gap.", "check_against_measurements": {"summary": "Barriers for holes were compared with 18 photoemission values from three groups, mostly of simple oxides on GaN. A change of insulator within one group's values was 0.63 eV off, against 1.03 eV for predicting no change, but among the metal oxides alone it was hardly better than predicting no change. Barriers for electrons failed the same check (1.6 eV off, no better than no change), and oxynitrides, the interface's own dipole and the other properties are unchecked.", "properties": {"barrier for holes": {"bar": "missed, with an error in a change of 0.63 eV, where 0.5 was allowed and predicting no change gives 1.03", "least_change_taken_as_resolved": "0.65 eV"}}, "failed": {"barrier for electrons": "an error in a change of 1.63 eV, against a bar of 0.50 and 1.60 for predicting no change"}}, "known_limit": "Against 12 measured cases on GaN and SiC, ten of this method's conduction edges were within about 0.8 eV, as often high as low. MgO's was about 3 eV too low, and that of an oxide of Al and Ti 1.5 eV too high. So a change in the barrier for electrons between insulators was no better than predicting none.", "caveats": ["By our own rule, a cell is partly crystallised if its cations' strongest Bragg peak is over half a perfect crystal's. Glassy ones have 0.15 to 0.4 of it, and some lie between.", "The hybrid's gaps of these glasses can miss those of real films by about 2 eV either way. Silica's is 9.9 eV against a measured 8.9 (Afanas'ev and Stesmans, 2000), and MgO's barriers on GaN are 2.3 eV for holes and 0.1 for electrons, against a measured 1.2 and 2.8 (Supardan and colleagues, 2019)."], "caution": "Some of these results are doubtful; see the notes after them.", "against_photoemission": "This very pair wasn't compared. In the check's La₂O₃ on GaN, the barrier for holes is 0.97 eV below one group's measured value. This design may miss by another amount.", "quench_ps": 13.8, "partly_crystallised": true, "strongest_bragg_peak_of_the_cations": 0.599, "barriers_ev": {"electrons": 1.69, "holes": -0.136}, "r2scan_gap_at_one_k_point_ev": 1.476, "largest_force_left_ev_angstrom": 0.133, "structure_from_learned_potential": {"lattice_angstrom": [[9.567, 5.524, 0.0], [-9.567, 5.524, 0.0], [0.0, 0.0, 49.742]], "sites_fractional": [["Ga", 0.004, 0.4958, 0.5633], ["Ga", 0.1689, 0.8274, 0.5658], ["Ga", 0.0072, 0.0011, 0.5662], ["Ga", 0.1747, 0.3373, 0.5659], ["Ga", 0.3473, 0.6747, 0.5649], ["Ga", 0.3371, 0.164, 0.5652], ["Ga", 0.5052, 0.5078, 0.5663], ["Ga", 0.6723, 0.8368, 0.5539], ["Ga", 0.5004, 0.0007, 0.5552], ["Ga", 0.6674, 0.3383, 0.5561], ["Ga", 0.8416, 0.6724, 0.5676], ["Ga", 0.8298, 0.1612, 0.5668], ["N", 0.1729, 0.6643, 0.5515], ["N", 0.3318, 0.9965, 0.5505], ["N", 0.1725, 0.1677, 0.5523], ["N", 0.34, 0.505, 0.5516], ["N", 0.5065, 0.8386, 0.5481], ["N", 0.4997, 0.3367, 0.5511], ["N", 0.6737, 0.6691, 0.5513], ["N", 0.8406, 0.0037, 0.5508], ["N", 0.6686, 0.17, 0.5507], ["N", 0.8369, 0.5041, 0.5515], ["N", 0.0054, 0.8337, 0.5521], ["N", 0.9989, 0.3248, 0.552], ["Ga", 0.1678, 0.667, 0.5123], ["Ga", 0.3295, 0.9993, 0.5109], ["Ga", 0.1669, 0.1671, 0.5128], ["Ga", 0.3335, 0.5, 0.5125], ["Ga", 0.4981, 0.8313, 0.5089], ["Ga", 0.4969, 0.3335, 0.5113], ["Ga", 0.6675, 0.6631, 0.5113], ["Ga", 0.8382, 0.0039, 0.511], ["Ga", 0.6695, 0.1676, 0.5101], ["Ga", 0.8368, 0.5037, 0.5113], ["Ga", 0.0007, 0.8337, 0.5128], ["Ga", 0.001, 0.3322, 0.5126], ["N", 0.0, 0.5, 0.499], ["N", 0.1667, 0.8333, 0.499], ["N", 0.0, 0.0, 0.499], ["N", 0.1667, 0.3333, 0.499], ["N", 0.3333, 0.6667, 0.499], ["N", 0.3333, 0.1667, 0.499], ["N", 0.5, 0.5, 0.499], ["N", 0.6667, 0.8333, 0.499], ["N", 0.5, 0.0, 0.499], ["N", 0.6667, 0.3333, 0.499], ["N", 0.8333, 0.6667, 0.499], ["N", 0.8333, 0.1667, 0.499], ["Ga", 0.0, 0.5, 0.4596], ["Ga", 0.1667, 0.8333, 0.4596], ["Ga", 0.0, 0.0, 0.4596], ["Ga", 0.1667, 0.3333, 0.4596], ["Ga", 0.3333, 0.6667, 0.4596], ["Ga", 0.3333, 0.1667, 0.4596], ["Ga", 0.5, 0.5, 0.4596], ["Ga", 0.6667, 0.8333, 0.4596], ["Ga", 0.5, 0.0, 0.4596], ["Ga", 0.6667, 0.3333, 0.4596], ["Ga", 0.8333, 0.6667, 0.4596], ["Ga", 0.8333, 0.1667, 0.4596], ["N", 0.1667, 0.6667, 0.4468], ["N", 0.3333, 1.0, 0.4468], ["N", 0.1667, 0.1667, 0.4468], ["N", 0.3333, 0.5, 0.4468], ["N", 0.5, 0.8333, 0.4468], ["N", 0.5, 0.3333, 0.4468], ["N", 0.6667, 0.6667, 0.4468], ["N", 0.8333, 1.0, 0.4468], ["N", 0.6667, 0.1667, 0.4468], ["N", 0.8333, 0.5, 0.4468], ["N", 0.0, 0.8333, 0.4468], ["N", 1.0, 0.3333, 0.4468], ["Ga", 0.1667, 0.6667, 0.4074], ["Ga", 0.3333, 1.0, 0.4074], ["Ga", 0.1667, 0.1667, 0.4074], ["Ga", 0.3333, 0.5, 0.4074], ["Ga", 0.5, 0.8333, 0.4074], ["Ga", 0.5, 0.3333, 0.4074], ["Ga", 0.6667, 0.6667, 0.4074], ["Ga", 0.8333, 1.0, 0.4074], ["Ga", 0.6667, 0.1667, 0.4074], ["Ga", 0.8333, 0.5, 0.4074], ["Ga", 0.0, 0.8333, 0.4074], ["Ga", 1.0, 0.3333, 0.4074], ["N", 0.0, 0.5, 0.3946], ["N", 0.1667, 0.8333, 0.3946], ["N", 0.0, 0.0, 0.3946], ["N", 0.1667, 0.3333, 0.3946], ["N", 0.3333, 0.6667, 0.3946], ["N", 0.3333, 0.1667, 0.3946], ["N", 0.5, 0.5, 0.3946], ["N", 0.6667, 0.8333, 0.3946], ["N", 0.5, 0.0, 0.3946], ["N", 0.6667, 0.3333, 0.3946], ["N", 0.8333, 0.6667, 0.3946], ["N", 0.8333, 0.1667, 0.3946], ["Ga", 0.0, 0.5, 0.3552], ["Ga", 0.1667, 0.8333, 0.3552], ["Ga", 0.0, 0.0, 0.3552], ["Ga", 0.1667, 0.3333, 0.3552], ["Ga", 0.3333, 0.6667, 0.3552], ["Ga", 0.3333, 0.1667, 0.3552], ["Ga", 0.5, 0.5, 0.3552], ["Ga", 0.6667, 0.8333, 0.3552], ["Ga", 0.5, 0.0, 0.3552], ["Ga", 0.6667, 0.3333, 0.3552], ["Ga", 0.8333, 0.6667, 0.3552], ["Ga", 0.8333, 0.1667, 0.3552], ["N", 0.1667, 0.6667, 0.3423], ["N", 0.3333, 1.0, 0.3423], ["N", 0.1667, 0.1667, 0.3423], ["N", 0.3333, 0.5, 0.3423], ["N", 0.5, 0.8333, 0.3423], ["N", 0.5, 0.3333, 0.3423], ["N", 0.6667, 0.6667, 0.3423], ["N", 0.8333, 1.0, 0.3423], ["N", 0.6667, 0.1667, 0.3423], ["N", 0.8333, 0.5, 0.3423], ["N", 0.0, 0.8333, 0.3423], ["N", 1.0, 0.3333, 0.3423], ["H", 0.3333, 1.0, 0.3218], ["H", 0.1667, 0.1667, 0.3218], ["H", 0.3333, 0.5, 0.3218], ["H", 0.5, 0.8333, 0.3218], ["H", 0.6667, 0.6667, 0.3218], ["H", 0.6667, 0.1667, 0.3218], ["H", 0.8333, 0.5, 0.3218], ["H", 0.0, 0.8333, 0.3218], ["H", 1.0, 0.3333, 0.3218], ["Ga", 0.9933, 0.4953, 0.9992], ["Ga", 0.1689, 0.8286, 0.997], ["Ga", 0.0032, 0.9997, 0.0083], ["Ga", 0.1631, 0.3291, 0.9992], ["Ga", 0.3298, 0.6621, 0.0008], ["Ga", 0.3329, 0.1611, 0.9979], ["Ga", 0.4987, 0.5015, 0.9996], ["Ga", 0.6814, 0.8357, 0.999], ["Ga", 0.509, 0.9902, 0.9962], ["Ga", 0.6578, 0.3238, 0.9996], ["Ga", 0.825, 0.6545, 0.9991], ["Ga", 0.8317, 0.1686, 0.0109], ["N", 0.161, 0.6626, 0.0126], ["N", 0.3386, 0.9947, 0.0103], ["N", 0.1695, 0.1662, 0.0135], ["N", 0.3279, 0.4939, 0.0129], ["N", 0.5065, 0.8268, 0.0121], ["N", 0.4945, 0.3307, 0.0122], ["N", 0.6676, 0.665, 0.0131], ["N", 0.8373, 0.0027, 0.0149], ["N", 0.6606, 0.1593, 0.0138], ["N", 0.8265, 0.4914, 0.013], ["N", 0.9981, 0.8283, 0.0111], ["N", 0.0012, 0.3339, 0.014], ["Ga", 0.1662, 0.6665, 0.0518], ["Ga", 0.3343, 0.9991, 0.0506], ["Ga", 0.1702, 0.1696, 0.0531], ["Ga", 0.3335, 0.4999, 0.052], ["Ga", 0.5008, 0.8329, 0.0515], ["Ga", 0.499, 0.3334, 0.0516], ["Ga", 0.6664, 0.6659, 0.0521], ["Ga", 0.8318, 0.9975, 0.0548], ["Ga", 0.6617, 0.1657, 0.0534], ["Ga", 0.8323, 0.4985, 0.052], ["Ga", 0.0001, 0.8294, 0.0524], ["Ga", 0.0039, 0.3372, 0.0535], ["N", 0.0, 0.5, 0.0651], ["N", 0.1667, 0.8333, 0.0651], ["N", 0.0, 0.0, 0.0651], ["N", 0.1667, 0.3333, 0.0651], ["N", 0.3333, 0.6667, 0.0651], ["N", 0.3333, 0.1667, 0.0651], ["N", 0.5, 0.5, 0.0651], ["N", 0.6667, 0.8333, 0.0651], ["N", 0.5, 0.0, 0.0651], ["N", 0.6667, 0.3333, 0.0651], ["N", 0.8333, 0.6667, 0.0651], ["N", 0.8333, 0.1667, 0.0651], ["Ga", 0.0, 0.5, 0.1044], ["Ga", 0.1667, 0.8333, 0.1044], ["Ga", 0.0, 0.0, 0.1044], ["Ga", 0.1667, 0.3333, 0.1044], ["Ga", 0.3333, 0.6667, 0.1044], ["Ga", 0.3333, 0.1667, 0.1044], ["Ga", 0.5, 0.5, 0.1044], ["Ga", 0.6667, 0.8333, 0.1044], ["Ga", 0.5, 0.0, 0.1044], ["Ga", 0.6667, 0.3333, 0.1044], ["Ga", 0.8333, 0.6667, 0.1044], ["Ga", 0.8333, 0.1667, 0.1044], ["N", 0.1667, 0.6667, 0.1173], ["N", 0.3333, 1.0, 0.1173], ["N", 0.1667, 0.1667, 0.1173], ["N", 0.3333, 0.5, 0.1173], ["N", 0.5, 0.8333, 0.1173], ["N", 0.5, 0.3333, 0.1173], ["N", 0.6667, 0.6667, 0.1173], ["N", 0.8333, 1.0, 0.1173], ["N", 0.6667, 0.1667, 0.1173], ["N", 0.8333, 0.5, 0.1173], ["N", 0.0, 0.8333, 0.1173], ["N", 1.0, 0.3333, 0.1173], ["Ga", 0.1667, 0.6667, 0.1566], ["Ga", 0.3333, 1.0, 0.1566], ["Ga", 0.1667, 0.1667, 0.1566], ["Ga", 0.3333, 0.5, 0.1566], ["Ga", 0.5, 0.8333, 0.1566], ["Ga", 0.5, 0.3333, 0.1566], ["Ga", 0.6667, 0.6667, 0.1566], ["Ga", 0.8333, 1.0, 0.1566], ["Ga", 0.6667, 0.1667, 0.1566], ["Ga", 0.8333, 0.5, 0.1566], ["Ga", 0.0, 0.8333, 0.1566], ["Ga", 1.0, 0.3333, 0.1566], ["N", 0.0, 0.5, 0.1695], ["N", 0.1667, 0.8333, 0.1695], ["N", 0.0, 0.0, 0.1695], ["N", 0.1667, 0.3333, 0.1695], ["N", 0.3333, 0.6667, 0.1695], ["N", 0.3333, 0.1667, 0.1695], ["N", 0.5, 0.5, 0.1695], ["N", 0.6667, 0.8333, 0.1695], ["N", 0.5, 0.0, 0.1695], ["N", 0.6667, 0.3333, 0.1695], ["N", 0.8333, 0.6667, 0.1695], ["N", 0.8333, 0.1667, 0.1695], ["Ga", 0.0, 0.5, 0.2088], ["Ga", 0.1667, 0.8333, 0.2088], ["Ga", 0.0, 0.0, 0.2088], ["Ga", 0.1667, 0.3333, 0.2088], ["Ga", 0.3333, 0.6667, 0.2088], ["Ga", 0.3333, 0.1667, 0.2088], ["Ga", 0.5, 0.5, 0.2088], ["Ga", 0.6667, 0.8333, 0.2088], ["Ga", 0.5, 0.0, 0.2088], ["Ga", 0.6667, 0.3333, 0.2088], ["Ga", 0.8333, 0.6667, 0.2088], ["Ga", 0.8333, 0.1667, 0.2088], ["N", 0.1667, 0.6667, 0.2217], ["N", 0.3333, 1.0, 0.2217], ["N", 0.1667, 0.1667, 0.2217], ["N", 0.3333, 0.5, 0.2217], ["N", 0.5, 0.8333, 0.2217], ["N", 0.5, 0.3333, 0.2217], ["N", 0.6667, 0.6667, 0.2217], ["N", 0.8333, 1.0, 0.2217], ["N", 0.6667, 0.1667, 0.2217], ["N", 0.8333, 0.5, 0.2217], ["N", 0.0, 0.8333, 0.2217], ["N", 1.0, 0.3333, 0.2217], ["H", 0.3333, 1.0, 0.2422], ["H", 0.1667, 0.1667, 0.2422], ["H", 0.3333, 0.5, 0.2422], ["H", 0.5, 0.8333, 0.2422], ["H", 0.6667, 0.6667, 0.2422], ["H", 0.6667, 0.1667, 0.2422], ["H", 0.8333, 0.5, 0.2422], ["H", 0.0, 0.8333, 0.2422], ["H", 1.0, 0.3333, 0.2422], ["La", 0.9454, 0.8244, 0.8151], ["Sr", 0.6246, 0.2352, 0.6925], ["O", 0.8763, 0.3136, 0.9158], ["O", 0.991, 0.4791, 0.5994], ["O", 0.2879, 0.5039, 0.9158], ["La", 0.2442, 0.2669, 0.7001], ["O", 0.1449, 0.7941, 0.8269], ["O", 0.1275, 0.298, 0.9629], ["O", 0.5154, 0.0479, 0.7285], ["La", 0.9957, 0.2001, 0.6294], ["O", 0.4393, 0.231, 0.8188], ["O", 0.9232, 0.8175, 0.8623], ["O", 0.3739, 0.742, 0.733], ["Sr", 0.8943, 0.3509, 0.8683], ["La", 0.3984, 0.9687, 0.8144], ["O", 0.197, 0.3504, 0.6024], ["O", 0.1947, 0.4323, 0.7138], ["O", 0.6006, 0.2934, 0.6429], ["O", 0.2647, 0.2638, 0.761], ["Sr", 0.3697, 0.0018, 0.9375], ["O", 0.3, 0.1478, 0.9617], ["O", 0.6017, 0.0263, 0.6686], ["O", 0.534, 0.5223, 0.6021], ["La", 0.6854, 0.3816, 0.8144], ["O", 0.7622, 0.9233, 0.7325], ["O", 0.8221, 0.6402, 0.9622], ["O", 0.5882, 0.7324, 0.8971], ["O", 0.7479, 0.8799, 0.7977], ["La", 0.9682, 0.8434, 0.9413], ["La", 0.5282, 0.7417, 0.9423], ["La", 0.9923, 0.0294, 0.7538], ["La", 0.5402, 0.6766, 0.8123], ["O", 0.3169, 0.664, 0.9643], ["La", 0.7072, 0.6112, 0.8792], ["O", 0.989, 0.9956, 0.6026], ["La", 0.5674, 0.8998, 0.7569], ["O", 0.9482, 0.1884, 0.7733], ["O", 0.4072, 0.7317, 0.5991], ["La", 0.1789, 0.7804, 0.7541], ["O", 0.4641, 0.7837, 0.8447], ["La", 0.1377, 0.5773, 0.8146], ["O", 0.2006, 0.2334, 0.6542], ["La", 0.2952, 0.5205, 0.7547], ["O", 0.9698, 0.0498, 0.9198], ["O", 0.7171, 0.4177, 0.8604], ["La", 0.7646, 0.4385, 0.9354], ["O", 0.2419, 0.2845, 0.8613], ["La", 0.1482, 0.5976, 0.9335], ["O", 0.6919, 0.3982, 0.7635], ["La", 0.0307, 0.0677, 0.874], ["La", 0.8712, 0.3317, 0.758], ["O", 0.3739, 0.1554, 0.6007], ["O", 0.8185, 0.0909, 0.8615], ["O", 0.8539, 0.298, 0.7122], ["O", 0.3612, 0.7713, 0.7888], ["La", 0.4355, 0.2385, 0.8695], ["La", 0.0668, 0.5144, 0.6912], ["La", 0.905, 0.1784, 0.9447], ["La", 0.1029, 0.8929, 0.6357], ["O", 0.495, 0.5267, 0.963], ["O", 0.4543, 0.2837, 0.7116], ["La", 0.1521, 0.7973, 0.8762], ["La", 0.5209, 0.0667, 0.6291], ["O", 0.9719, 0.6784, 0.911], ["O", 0.6213, 0.0945, 0.7914], ["Sr", 0.7428, 0.8251, 0.6186], ["O", 0.1531, 0.8217, 0.9598], ["O", 0.8966, 0.3714, 0.8149], ["O", 0.6285, 0.2817, 0.964], ["La", 0.3713, 0.8572, 0.6918], ["O", 0.2864, 0.9978, 0.7753], ["O", 0.485, 0.0589, 0.8595], ["O", 0.5347, 0.6317, 0.7648], ["O", 0.0321, 0.0893, 0.711], ["O", 0.9662, 0.4591, 0.9632], ["O", 0.9614, 0.7975, 0.7653], ["La", 0.3391, 0.5449, 0.872], ["O", 0.1879, 0.8216, 0.6019], ["La", 0.3966, 0.3324, 0.6276], ["O", 0.2862, 0.4861, 0.8073], ["La", 0.8237, 0.1019, 0.8138], ["O", 0.8623, 0.9785, 0.6544], ["O", 0.5308, 0.5385, 0.8498], ["La", 0.5745, 0.9303, 0.8779], ["O", 0.5404, 0.3921, 0.9073], ["O", 0.1319, 0.5582, 0.8622], ["O", 0.8447, 0.6776, 0.6042], ["O", 0.7542, 0.8701, 0.964], ["La", 0.7325, 0.6274, 0.7568], ["La", 0.8395, 0.4817, 0.6296], ["O", 0.1405, 0.748, 0.7097], ["La", 0.4515, 0.1972, 0.754], ["O", 0.2243, 0.0297, 0.8899], ["La", 0.2463, 0.2588, 0.8094], ["O", 0.7723, 0.1107, 0.6015], ["O", 0.3361, 0.8081, 0.9049], ["O", 0.0217, 0.6643, 0.6493], ["O", 0.2783, 0.649, 0.6671], ["O", 0.7368, 0.6098, 0.8033], ["O", 0.0811, 0.538, 0.7652], ["La", 0.2057, 0.6213, 0.6246], ["O", 0.5417, 0.9686, 0.9605], ["La", 0.3401, 0.3438, 0.9374], ["La", 0.8167, 0.0546, 0.6934], ["O", 0.323, 0.9702, 0.6535], ["O", 0.9662, 0.3738, 0.6526], ["O", 0.0337, 0.0641, 0.8214]]}, "structure_after_r2scan": {"lattice_angstrom": [[9.567, 5.524, 0.0], [-9.567, 5.524, 0.0], [0.0, 0.0, 49.742]], "sites_fractional": [["Ga", 0.0008, 0.4959, 0.5638], ["Ga", 0.1674, 0.8282, 0.5665], ["Ga", 0.008, 0.0036, 0.5666], ["Ga", 0.1739, 0.3388, 0.566], ["Ga", 0.3456, 0.6742, 0.5656], ["Ga", 0.3368, 0.1645, 0.5651], ["Ga", 0.5035, 0.5056, 0.5661], ["Ga", 0.67, 0.8357, 0.5549], ["Ga", 0.4998, 0.9998, 0.5573], ["Ga", 0.6663, 0.3388, 0.557], ["Ga", 0.839, 0.6762, 0.5677], ["Ga", 0.8279, 0.16, 0.5669], ["N", 0.1711, 0.6643, 0.5518], ["N", 0.3318, 0.996, 0.5507], ["N", 0.1727, 0.1697, 0.5521], ["N", 0.3395, 0.5061, 0.5514], ["N", 0.5051, 0.8383, 0.5483], ["N", 0.4987, 0.3359, 0.5506], ["N", 0.6711, 0.6685, 0.5509], ["N", 0.8392, 0.0025, 0.5508], ["N", 0.6674, 0.1701, 0.5508], ["N", 0.8349, 0.506, 0.5515], ["N", 0.0054, 0.836, 0.5521], ["N", 0.9971, 0.3252, 0.5521], ["Ga", 0.1677, 0.667, 0.5128], ["Ga", 0.3301, 0.9991, 0.5115], ["Ga", 0.1671, 0.1675, 0.513], ["Ga", 0.3336, 0.5004, 0.5127], ["Ga", 0.4981, 0.8317, 0.5095], ["Ga", 0.4972, 0.3335, 0.5115], ["Ga", 0.6673, 0.6635, 0.5115], ["Ga", 0.8378, 0.0033, 0.5115], ["Ga", 0.6687, 0.1673, 0.5107], ["Ga", 0.8362, 0.5037, 0.5117], ["Ga", 0.0009, 0.8341, 0.5132], ["Ga", 0.0007, 0.3322, 0.513], ["N", 0.0, 0.5, 0.499], ["N", 0.1667, 0.8333, 0.499], ["N", 0.0, 0.0, 0.499], ["N", 0.1667, 0.3333, 0.499], ["N", 0.3333, 0.6667, 0.499], ["N", 0.3333, 0.1667, 0.499], ["N", 0.5, 0.5, 0.499], ["N", 0.6667, 0.8333, 0.499], ["N", 0.5, 0.0, 0.499], ["N", 0.6667, 0.3333, 0.499], ["N", 0.8333, 0.6667, 0.499], ["N", 0.8333, 0.1667, 0.499], ["Ga", 0.0, 0.5, 0.4596], ["Ga", 0.1667, 0.8333, 0.4596], ["Ga", 0.0, 0.0, 0.4596], ["Ga", 0.1667, 0.3333, 0.4596], ["Ga", 0.3333, 0.6667, 0.4596], ["Ga", 0.3333, 0.1667, 0.4596], ["Ga", 0.5, 0.5, 0.4596], ["Ga", 0.6667, 0.8333, 0.4596], ["Ga", 0.5, 0.0, 0.4596], ["Ga", 0.6667, 0.3333, 0.4596], ["Ga", 0.8333, 0.6667, 0.4596], ["Ga", 0.8333, 0.1667, 0.4596], ["N", 0.1667, 0.6667, 0.4468], ["N", 0.3333, 1.0, 0.4468], ["N", 0.1667, 0.1667, 0.4468], ["N", 0.3333, 0.5, 0.4468], ["N", 0.5, 0.8333, 0.4468], ["N", 0.5, 0.3333, 0.4468], ["N", 0.6667, 0.6667, 0.4468], ["N", 0.8333, 1.0, 0.4468], ["N", 0.6667, 0.1667, 0.4468], ["N", 0.8333, 0.5, 0.4468], ["N", 0.0, 0.8333, 0.4468], ["N", 1.0, 0.3333, 0.4468], ["Ga", 0.1667, 0.6667, 0.4074], ["Ga", 0.3333, 1.0, 0.4074], ["Ga", 0.1667, 0.1667, 0.4074], ["Ga", 0.3333, 0.5, 0.4074], ["Ga", 0.5, 0.8333, 0.4074], ["Ga", 0.5, 0.3333, 0.4074], ["Ga", 0.6667, 0.6667, 0.4074], ["Ga", 0.8333, 1.0, 0.4074], ["Ga", 0.6667, 0.1667, 0.4074], ["Ga", 0.8333, 0.5, 0.4074], ["Ga", 0.0, 0.8333, 0.4074], ["Ga", 1.0, 0.3333, 0.4074], ["N", 0.0, 0.5, 0.3946], ["N", 0.1667, 0.8333, 0.3946], ["N", 0.0, 0.0, 0.3946], ["N", 0.1667, 0.3333, 0.3946], ["N", 0.3333, 0.6667, 0.3946], ["N", 0.3333, 0.1667, 0.3946], ["N", 0.5, 0.5, 0.3946], ["N", 0.6667, 0.8333, 0.3946], ["N", 0.5, 0.0, 0.3946], ["N", 0.6667, 0.3333, 0.3946], ["N", 0.8333, 0.6667, 0.3946], ["N", 0.8333, 0.1667, 0.3946], ["Ga", 0.0, 0.5, 0.3552], ["Ga", 0.1667, 0.8333, 0.3552], ["Ga", 0.0, 0.0, 0.3552], ["Ga", 0.1667, 0.3333, 0.3552], ["Ga", 0.3333, 0.6667, 0.3552], ["Ga", 0.3333, 0.1667, 0.3552], ["Ga", 0.5, 0.5, 0.3552], ["Ga", 0.6667, 0.8333, 0.3552], ["Ga", 0.5, 0.0, 0.3552], ["Ga", 0.6667, 0.3333, 0.3552], ["Ga", 0.8333, 0.6667, 0.3552], ["Ga", 0.8333, 0.1667, 0.3552], ["N", 0.1667, 0.6667, 0.3423], ["N", 0.3333, 1.0, 0.3423], ["N", 0.1667, 0.1667, 0.3423], ["N", 0.3333, 0.5, 0.3423], ["N", 0.5, 0.8333, 0.3423], ["N", 0.5, 0.3333, 0.3423], ["N", 0.6667, 0.6667, 0.3423], ["N", 0.8333, 1.0, 0.3423], ["N", 0.6667, 0.1667, 0.3423], ["N", 0.8333, 0.5, 0.3423], ["N", 0.0, 0.8333, 0.3423], ["N", 1.0, 0.3333, 0.3423], ["H", 0.3333, 1.0, 0.3218], ["H", 0.1667, 0.1667, 0.3218], ["H", 0.3333, 0.5, 0.3218], ["H", 0.5, 0.8333, 0.3218], ["H", 0.6667, 0.6667, 0.3218], ["H", 0.6667, 0.1667, 0.3218], ["H", 0.8333, 0.5, 0.3218], ["H", 0.0, 0.8333, 0.3218], ["H", 1.0, 0.3333, 0.3218], ["Ga", 0.9935, 0.4992, 0.9996], ["Ga", 0.1655, 0.8323, 0.9967], ["Ga", 0.0024, 0.002, 0.0075], ["Ga", 0.1588, 0.3291, 0.9991], ["Ga", 0.3257, 0.6631, 0.0003], ["Ga", 0.3345, 0.1673, 0.9984], ["Ga", 0.4972, 0.5037, 0.9985], ["Ga", 0.6752, 0.8343, 0.9987], ["Ga", 0.5044, 0.9919, 0.9962], ["Ga", 0.6625, 0.3275, 0.999], ["Ga", 0.8267, 0.6611, 0.9986], ["Ga", 0.8309, 0.1678, 0.0106], ["N", 0.1599, 0.667, 0.0129], ["N", 0.3363, 0.998, 0.0106], ["N", 0.1687, 0.1681, 0.0138], ["N", 0.3255, 0.4949, 0.0126], ["N", 0.5025, 0.8278, 0.0121], ["N", 0.4989, 0.3353, 0.012], ["N", 0.6658, 0.666, 0.013], ["N", 0.8349, 0.0014, 0.0149], ["N", 0.6603, 0.1601, 0.0138], ["N", 0.8271, 0.4965, 0.0131], ["N", 0.9977, 0.8314, 0.0122], ["N", 0.9985, 0.3352, 0.0144], ["Ga", 0.166, 0.6673, 0.0516], ["Ga", 0.3339, 0.9993, 0.0503], ["Ga", 0.1698, 0.1694, 0.0528], ["Ga", 0.3333, 0.5, 0.0515], ["Ga", 0.5003, 0.8328, 0.0511], ["Ga", 0.4998, 0.3344, 0.0511], ["Ga", 0.6661, 0.6657, 0.0516], ["Ga", 0.8317, 0.9973, 0.0543], ["Ga", 0.6615, 0.1657, 0.053], ["Ga", 0.8322, 0.4994, 0.0516], ["Ga", 0.0, 0.83, 0.0521], ["Ga", 0.0035, 0.3373, 0.0533], ["N", 0.0, 0.5, 0.0651], ["N", 0.1667, 0.8333, 0.0651], ["N", 0.0, 0.0, 0.0651], ["N", 0.1667, 0.3333, 0.0651], ["N", 0.3333, 0.6667, 0.0651], ["N", 0.3333, 0.1667, 0.0651], ["N", 0.5, 0.5, 0.0651], ["N", 0.6667, 0.8333, 0.0651], ["N", 0.5, 0.0, 0.0651], ["N", 0.6667, 0.3333, 0.0651], ["N", 0.8333, 0.6667, 0.0651], ["N", 0.8333, 0.1667, 0.0651], ["Ga", 0.0, 0.5, 0.1044], ["Ga", 0.1667, 0.8333, 0.1044], ["Ga", 0.0, 0.0, 0.1044], ["Ga", 0.1667, 0.3333, 0.1044], ["Ga", 0.3333, 0.6667, 0.1044], ["Ga", 0.3333, 0.1667, 0.1044], ["Ga", 0.5, 0.5, 0.1044], ["Ga", 0.6667, 0.8333, 0.1044], ["Ga", 0.5, 0.0, 0.1044], ["Ga", 0.6667, 0.3333, 0.1044], ["Ga", 0.8333, 0.6667, 0.1044], ["Ga", 0.8333, 0.1667, 0.1044], ["N", 0.1667, 0.6667, 0.1173], ["N", 0.3333, 1.0, 0.1173], ["N", 0.1667, 0.1667, 0.1173], ["N", 0.3333, 0.5, 0.1173], ["N", 0.5, 0.8333, 0.1173], ["N", 0.5, 0.3333, 0.1173], ["N", 0.6667, 0.6667, 0.1173], ["N", 0.8333, 1.0, 0.1173], ["N", 0.6667, 0.1667, 0.1173], ["N", 0.8333, 0.5, 0.1173], ["N", 0.0, 0.8333, 0.1173], ["N", 1.0, 0.3333, 0.1173], ["Ga", 0.1667, 0.6667, 0.1566], ["Ga", 0.3333, 1.0, 0.1566], ["Ga", 0.1667, 0.1667, 0.1566], ["Ga", 0.3333, 0.5, 0.1566], ["Ga", 0.5, 0.8333, 0.1566], ["Ga", 0.5, 0.3333, 0.1566], ["Ga", 0.6667, 0.6667, 0.1566], ["Ga", 0.8333, 1.0, 0.1566], ["Ga", 0.6667, 0.1667, 0.1566], ["Ga", 0.8333, 0.5, 0.1566], ["Ga", 0.0, 0.8333, 0.1566], ["Ga", 1.0, 0.3333, 0.1566], ["N", 0.0, 0.5, 0.1695], ["N", 0.1667, 0.8333, 0.1695], ["N", 0.0, 0.0, 0.1695], ["N", 0.1667, 0.3333, 0.1695], ["N", 0.3333, 0.6667, 0.1695], ["N", 0.3333, 0.1667, 0.1695], ["N", 0.5, 0.5, 0.1695], ["N", 0.6667, 0.8333, 0.1695], ["N", 0.5, 0.0, 0.1695], ["N", 0.6667, 0.3333, 0.1695], ["N", 0.8333, 0.6667, 0.1695], ["N", 0.8333, 0.1667, 0.1695], ["Ga", 0.0, 0.5, 0.2088], ["Ga", 0.1667, 0.8333, 0.2088], ["Ga", 0.0, 0.0, 0.2088], ["Ga", 0.1667, 0.3333, 0.2088], ["Ga", 0.3333, 0.6667, 0.2088], ["Ga", 0.3333, 0.1667, 0.2088], ["Ga", 0.5, 0.5, 0.2088], ["Ga", 0.6667, 0.8333, 0.2088], ["Ga", 0.5, 0.0, 0.2088], ["Ga", 0.6667, 0.3333, 0.2088], ["Ga", 0.8333, 0.6667, 0.2088], ["Ga", 0.8333, 0.1667, 0.2088], ["N", 0.1667, 0.6667, 0.2217], ["N", 0.3333, 1.0, 0.2217], ["N", 0.1667, 0.1667, 0.2217], ["N", 0.3333, 0.5, 0.2217], ["N", 0.5, 0.8333, 0.2217], ["N", 0.5, 0.3333, 0.2217], ["N", 0.6667, 0.6667, 0.2217], ["N", 0.8333, 1.0, 0.2217], ["N", 0.6667, 0.1667, 0.2217], ["N", 0.8333, 0.5, 0.2217], ["N", 0.0, 0.8333, 0.2217], ["N", 1.0, 0.3333, 0.2217], ["H", 0.3333, 1.0, 0.2422], ["H", 0.1667, 0.1667, 0.2422], ["H", 0.3333, 0.5, 0.2422], ["H", 0.5, 0.8333, 0.2422], ["H", 0.6667, 0.6667, 0.2422], ["H", 0.6667, 0.1667, 0.2422], ["H", 0.8333, 0.5, 0.2422], ["H", 0.0, 0.8333, 0.2422], ["H", 1.0, 0.3333, 0.2422], ["La", 0.9365, 0.8556, 0.8144], ["Sr", 0.6014, 0.2499, 0.6932], ["O", 0.8747, 0.3553, 0.9153], ["O", 0.9775, 0.478, 0.5994], ["O", 0.2689, 0.5138, 0.9162], ["La", 0.2354, 0.298, 0.701], ["O", 0.1278, 0.8201, 0.8278], ["O", 0.1086, 0.2866, 0.964], ["O", 0.4829, 0.0666, 0.7293], ["La", 0.9986, 0.2211, 0.6305], ["O", 0.4284, 0.2559, 0.8188], ["O", 0.898, 0.845, 0.8613], ["O", 0.3632, 0.7652, 0.7329], ["Sr", 0.8803, 0.3805, 0.8681], ["La", 0.3776, 0.9966, 0.8148], ["O", 0.196, 0.3598, 0.602], ["O", 0.172, 0.454, 0.7148], ["O", 0.5968, 0.305, 0.6429], ["O", 0.2474, 0.2905, 0.7606], ["Sr", 0.3595, 0.0144, 0.937], ["O", 0.3152, 0.1736, 0.9625], ["O", 0.5908, 0.04, 0.6696], ["O", 0.532, 0.5113, 0.6015], ["La", 0.6743, 0.4097, 0.8128], ["O", 0.7483, 0.9501, 0.7322], ["O", 0.828, 0.6575, 0.9622], ["O", 0.57, 0.7496, 0.8954], ["O", 0.7236, 0.9072, 0.7974], ["La", 0.9699, 0.8708, 0.9369], ["La", 0.5126, 0.7518, 0.9413], ["La", 0.9881, 0.0637, 0.7547], ["La", 0.5262, 0.6984, 0.8129], ["O", 0.3038, 0.6682, 0.9644], ["La", 0.6973, 0.6392, 0.8779], ["O", 0.9955, 0.0095, 0.6027], ["La", 0.5544, 0.9247, 0.7578], ["O", 0.928, 0.2159, 0.7727], ["O", 0.4039, 0.7361, 0.5994], ["La", 0.1659, 0.8132, 0.7541], ["O", 0.445, 0.8058, 0.8441], ["La", 0.1235, 0.6056, 0.8149], ["O", 0.1972, 0.2526, 0.6546], ["La", 0.2752, 0.5462, 0.7555], ["O", 0.93, 0.0687, 0.9193], ["O", 0.691, 0.429, 0.8601], ["La", 0.7465, 0.4636, 0.9345], ["O", 0.2266, 0.2937, 0.8636], ["La", 0.1315, 0.6107, 0.9326], ["O", 0.6769, 0.4288, 0.7629], ["La", 0.001, 0.0859, 0.8752], ["La", 0.8568, 0.3619, 0.757], ["O", 0.3757, 0.1574, 0.6001], ["O", 0.795, 0.1181, 0.8616], ["O", 0.8336, 0.3207, 0.7111], ["O", 0.3366, 0.7998, 0.788], ["La", 0.4362, 0.2785, 0.8686], ["La", 0.0489, 0.5383, 0.6915], ["La", 0.8812, 0.2102, 0.9447], ["La", 0.0919, 0.9025, 0.6363], ["O", 0.4845, 0.5284, 0.9625], ["O", 0.4434, 0.3148, 0.712], ["La", 0.1488, 0.8259, 0.8765], ["La", 0.5128, 0.0721, 0.6302], ["O", 0.945, 0.6877, 0.9092], ["O", 0.6028, 0.1275, 0.7917], ["Sr", 0.7456, 0.8619, 0.6186], ["O", 0.1473, 0.8378, 0.96], ["O", 0.8825, 0.3994, 0.8155], ["O", 0.6591, 0.2906, 0.9635], ["La", 0.3597, 0.8765, 0.6931], ["O", 0.2565, 0.0293, 0.7773], ["O", 0.4164, 0.0524, 0.8637], ["O", 0.516, 0.6596, 0.7656], ["O", 0.0248, 0.1147, 0.7113], ["O", 0.9709, 0.4679, 0.9639], ["O", 0.9461, 0.8271, 0.765], ["La", 0.3219, 0.5651, 0.8724], ["O", 0.18, 0.8229, 0.6026], ["La", 0.3916, 0.3305, 0.6283], ["O", 0.27, 0.5096, 0.8086], ["La", 0.8066, 0.1305, 0.8136], ["O", 0.863, 0.0027, 0.6542], ["O", 0.5084, 0.5475, 0.8502], ["La", 0.5506, 0.9475, 0.8778], ["O", 0.5293, 0.4109, 0.9084], ["O", 0.1189, 0.5832, 0.8629], ["O", 0.8399, 0.6927, 0.6038], ["O", 0.733, 0.868, 0.9637], ["La", 0.7167, 0.661, 0.757], ["La", 0.8275, 0.4964, 0.629], ["O", 0.1294, 0.7724, 0.7091], ["La", 0.4341, 0.2248, 0.7548], ["O", 0.1547, 0.0039, 0.9025], ["La", 0.2328, 0.2831, 0.8104], ["O", 0.7627, 0.0998, 0.6009], ["O", 0.3281, 0.818, 0.9059], ["O", 0.9989, 0.6733, 0.651], ["O", 0.2664, 0.6708, 0.6667], ["O", 0.7245, 0.6416, 0.804], ["O", 0.063, 0.5695, 0.7652], ["La", 0.1957, 0.6249, 0.6253], ["O", 0.5275, 0.9732, 0.9604], ["La", 0.3167, 0.3495, 0.9366], ["La", 0.811, 0.0797, 0.6942], ["O", 0.3138, 0.995, 0.6537], ["O", 0.9764, 0.3985, 0.6517], ["O", 0.0155, 0.0941, 0.8211]]}, "definitions": "The barrier for holes is the channel's valence edge less the insulator's, and that for electrons is the insulator's conduction edge less the channel's. By our own rule, the glass's valence edge passes over one filled level for every 20 anions, which in oxides usually puts it 0.2 to 0.7 eV under the highest, and with nitrogen can put it further. Its conduction edge passes over up to as many empty levels that are spread over fewer than ten atoms.", "notes_on_the_results": {"caveats": ["Half or more of this design's stacks partly crystallised, so its mean barriers aren't those of a wholly amorphous insulator."]}, "run_times": ["r²SCAN and HSE06 on the channel's crystal (4 atoms): 11 s on 16 vCPUs (Intel Xeon).", "melt, quench and vibrations of the glass with PET-MAD, 6 runs (93 atoms): 1,514 to 1,642 s each on 4 vCPUs (AMD EPYC).", "r²SCAN relaxation of the glass in the DFT code, 6 runs (93 atoms): 165 to 1,077 s each on 16 vCPUs (AMD EPYC, Intel Xeon).", "levels of the glass in the DFT code, once with HSE06 and twice with dielectric-dependent PBE0, 6 runs (93 atoms): 235 to 712 s each on 16 vCPUs (AMD EPYC, Intel Xeon).", "melt and quench of the insulator on the channel with PET-MAD, 10 runs (275 atoms): 973 to 1,968 s each on 16 vCPUs (AMD EPYC).", "r²SCAN relaxation of the stack in the DFT code, 10 runs (365 atoms): 552 to 1,121 s each on 16 vCPUs (AMD EPYC, Intel Xeon)."]}